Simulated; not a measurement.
{"formula": "Cu3Zn", "space_group": "P6_3/mmc", "property": "optical response and colour of a metal", "method": {"name": "r²SCAN", "program": "dft", "known_error": "In our tests on 21 metals, its reflectance near 633 nm missed the measured one by 4 percentage points in the median, but by 19 to 28 in copper, TiN and AuAl₂, and in an earlier test by 38 in VN."}, "notes": ["The spectrum is that of independent particles, without local fields or spin–orbit coupling. The free electrons' damping isn't calculated, but taken as 0.1 eV. The transitions between bands are smeared by 0.1 eV, and their lifetimes, which would smooth peaks and dips, are left out.", "A reflectance is a flat surface's at normal incidence, and the colour is that of its mirror reflection in daylight. They and ε are means over polarisations. The film is free-standing and has that mean ε, and the sunlight is AM1.5G. The sphere is far smaller than the wavelength, and a value for a range is a mean over photon energy.", "r²SCAN puts the filled d bands of Cu too high, so any transitions from them begin too low, in a true metal by some tenths of an eV.", "The lowest plasmon is taken as the first energy at which ε₁ rises through zero with an ε₂ under 2, or under 5 if that zero is sharp. The strongest peak of energy loss can lie far higher. Over 8 eV ε₁ often grazes zero, so the plasmon can be many eV wide, and another zero could have counted. Its energy hasn't been tested against measurement."], "structure": {"cell": {"a": 5.126, "c": 4.181}, "sites": [["Cu", "6h", 0.8347, 0.6694, 0.25], ["Zn", "2c", "1/3", "2/3", 0.25]], "relaxed_in": "r²SCAN", "starting_structure": "a calculated one from the Alexandria database"}, "values": {"unscreened_plasma_energy_of_free_electrons_eV": 8.58, "least_unscreened_plasma_energy_over_polarisations_eV": 8.05, "polarisation_of_plasmon_and_onset": "along c", "lowest_plasmon_eV": 12.64, "interband_onset_eV": null, "reflectance_percent": {"450 nm": 63, "550 nm": 78, "633 nm": 85, "650 nm": 86}, "permittivity_at_633_nm": {"ε1": -18, "ε2": 8.2}, "interband_ε2": {"0.5 eV": 9.4, "0.75 eV": 5.9, "1 eV": 9.6, "1.25 eV": 27, "1.5 eV": 18, "2 eV": 7.2, "3 eV": 5.9, "5 eV": 6.5}, "plasmonic_quality_−ε1/ε2_at_633_nm": 2.2, "colour_CIELAB": {"L*": 91, "a*": 0, "b*": 12, "C*": 12}, "sunlight_absorbed_by_an_opaque_piece_percent": 19, "daylight_through_a_10_nm_film_percent": 37, "width_of_hyperbolic_range_eV": 0.0, "absorption_of_a_small_sphere_in_water_um2_per_um3": {"400 to 700 nm": 24, "700 to 1350 nm": 1.7}, "mean_interband_ε2_from_800_to_2500_nm": 15}, "ground_state": {"method": "r²SCAN", "program": "dft", "energy_above_hull_meV_per_atom": 0, "magnetic_order": "none"}, "notes_on_the_results": {"notes": ["The free electrons' plasma energy is 8.58 eV (8.0 across c and 9.6 along c). The plasmon is given for light polarised along c, where the crystal conducts best. With the transitions between bands, the lowest plasmon lies at 12.64 eV, where that polarisation's ε₁ rises through zero and ε₂, with the free electrons' part, is 1.4.", "Up to 8 eV, the mean ε₂ of the transitions between bands has local peaks of 31 at 1.3 eV and 7.5 at 4.5 eV. For light polarised along c, the ε₂ of the transitions between bands is already over 1 at 0.3 eV, the lowest energy that is looked at, so no onset is given. But it falls under 1 higher up. Counting only energies below 5 eV, it stays there longest from 0.92 eV, and that stretch ends at 1.88 eV. A clear window, in which it stays under 1 just above the plasmon, is looked for only where the plasmon lies under 5 eV.", "At 633 nm, depending on the polarisation, it reflects 82% across c and 91% along c, a contrast of 10 points by the unrounded values.", "Between 0.5 and 5 eV, a small sphere of it in water absorbs with its most prominent peak at 3.64 eV, where its cross-section for each volume is 69 μm² per μm³ and ε is −2.8 + 4.8i for the polarisation that absorbs most. The sphere's plasmon needs ε₁ near −3.5 and a small ε₂."]}, "run_times": {"this_property": ["r²SCAN single point with independent-particle optics (8 atoms, 891 k-points, 104 bands, k·p interpolation between the k-points): 71 s on 4 vCPUs (AMD EPYC)."]}}